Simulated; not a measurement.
{"formula": "Th2Ge", "space_group": "I4/mcm", "property": "Bader charges", "method": {"name": "r²SCAN, with Bader's analysis of the density", "program": "our DFT code", "known_error": "In our tests on over 100 crystals, our DFT code's and VASP's mean charges of an element differed by 0.01 e in the median, and by about 0.3 e at most, in perchlorates, where our DFT code's match a calculation with all the electrons."}, "notes": ["A Bader charge is not an oxidation state: in a salt it's usually smaller, and in an alloy it also counts how the atoms share the space.", "Our own script averages the atoms' charges, and gives any maximum of the density on a bond between two like atoms of a non-metal or metalloid to those atoms.", "Electrons between the atoms, as in an electride, count as an atom's unless the density has a maximum there.", "The values leave out spin–orbit coupling."], "values": {"mean_charges_e": {"Th": 0.74, "Ge": -1.47}, "mean_basin_volumes_Å3": {"Th": 29.5, "Ge": 25.0}}, "structure": {"cell": {"a": 7.429, "c": 6.084}, "sites": [["Th", "8h", 0.1636, 0.6636, 0], ["Ge", "4a", 0, 0, 0.25]], "relaxed_in": "r²SCAN", "starting_structure": "a calculated one from the Materials Project"}, "ground_state": {"method": "r²SCAN", "program": "our DFT code", "energy_above_hull_meV_per_atom": 0, "magnetic_order": "none"}, "run_times": {"this_property": ["Our DFT code, r²SCAN single point with Bader charges (6 atoms, 8×8×8 k-mesh): 12 s on 4 vCPUs (AMD EPYC)."]}}